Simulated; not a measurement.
{"formula": "SnTeSe", "space_group": "C2/m", "property": "lattice thermal conductivity", "of": {"temperature_K": 600}, "method": {"name": "the phonons' Boltzmann equation with three-phonon, four-phonon and isotope scattering but none by electrons, and wave-like tunnelling between branches, on forces from r²SCAN+rVV10", "program": "The DFT code, phono3py 4.13 and FourPhonon 1.3, with our own scripts for the force constants", "known_error": "In our test of r²SCAN+rVV10 near 300 K on 14 crystals of layers or chains, and none of molecules, it was typically a factor of 1.4 from the measured value, and mostly too high. None of those was a metal or a magnet, or held hydrogen."}, "notes": ["Te and Se are ordered here on sites with like surroundings, over which a real sample may mix them at random. The conductivity is the ordered model's. Scattering by disorder is left out, so the disordered alloy's may be several times lower, above all where it mixes unlike masses.", "The conductivity is a mean over directions, for the perfect lattice as it is at 0 K, whether or not that survives to this temperature.", "The force constants were fitted to the forces in 244 randomly displaced supercells, without the long-range forces of Born charges, which need a gap.", "Across weak bonds the value is the least sure: in three layered crystals, other random supercells moved it by 11 to 24%, and the ratio of the best direction to the worst by up to 37%.", "The strongest bonds set the cubic forces' share, which says little of a loosely held atom.", "The carriers' medians are weighted by the heat that each mode carries, and that of the free path needn't be the product of the other two. These medians follow whichever modes still carry the heat, so more scattering can raise them.", "The carriers' speed along a direction is only its part that way, and the figures that name no direction are of the mean.", "Branches are counted from the lowest at each wavevector.", "The phonons' mesh has 2,090 wavevectors, and a listed mode's share of the heat is that of all its equivalent wavevectors together. The modes nearest Γ also stand for the longer waves that the mesh misses, so their shares, and those of the lowest frequencies, depend on the mesh.", "Tunnelling between branches is in the conductivity, and is left out of the shares of the heat and of the medians.", "The heat capacity and the diffusivity too are the vibrations' alone.", "The supercells' electrons are smeared by 0.2 eV, which weakens any anomaly that comes from the Fermi surface.", "Wavevectors q are in the reciprocal axes of the conventional cell.", "The values leave out spin–orbit coupling."], "caution": "Some of these results are doubtful; see the notes after them.", "structure": {"cell": {"a": 14.709, "b": 3.996, "c": 6.862, "beta": 118.46}, "sites": [["Sn", "4i", 0.2519, 0, 0.2457], ["Te", "4i", 0.1119, 0, 0.4384], ["Se", "4i", 0.3684, 0, 0.0366]], "relaxed_in": "r²SCAN+rVV10", "starting_structure": "a calculated one from the Alexandria database"}, "values": {"conductivity_W_per_m_K": 1.6, "conductivity_by_axis_W_per_m_K": {"a": 0.82, "b": 2.2, "c": 2.2}, "principal_conductivities_W_per_m_K": [0.41, 2.2, 2.2], "isotopically_pure_conductivity_W_per_m_K": 1.6, "conductivity_in_100_nm_grains_W_per_m_K": 1.3, "conductivity_by_axis_within_one_100_nm_grain_W_per_m_K": {"a": 0.63, "b": 1.9, "c": 1.8}, "frequency_below_which_heat_is_carried_in_100_nm_grains_cm-1": {"50%": 50, "90%": 94}, "percent_of_heat_by_the_lowest_three_branches_in_100_nm_grains": 55, "lattice_thermal_diffusivity_mm2_per_s": 1.2, "isochoric_heat_capacity_MJ_per_m3_K": 1.39, "heat_carriers": {"median_free_path_nm": 9.9, "median_speed_km_per_s": 1.9, "median_lifetime_ps": 4.4, "percent_of_heat_capacity_that_carries_half_the_heat": 2.9}, "heat_carriers_along_the_best_direction": {"median_speed_km_per_s": 1.7, "median_lifetime_ps": 3.9, "percent_of_heat_capacity_that_carries_half_the_heat": 2.4}, "heat_carriers_along_the_worst_direction": {"median_speed_km_per_s": 0.96, "median_lifetime_ps": 20, "percent_of_heat_capacity_that_carries_half_the_heat": 0.18}, "frequency_below_which_heat_is_carried_cm-1": {"50%": 40, "90%": 87}, "percent_of_heat_by_frequency_cm-1": {"0 to 20": 22, "20 to 40": 28, "40 to 60": 16, "60 to 80": 20, "80 to 100": 7, "100 to 120": 3, "over 120": 4}, "percent_of_heat_by_branch": {"1": 13, "2": 19, "3": 31, "4": 18, "5": 9, "6": 2, "7 to 18": 8}, "modes_that_carry_the_most_heat": [{"branch": 3, "at": "q = (1/55, 0, 1/11)", "equivalent_wavevectors": 2, "frequency_cm-1": 17, "speed_km_per_s": 3.7, "lifetime_ps": 63, "percent_of_heat": 2.6}, {"branch": 3, "at": "q = (2/11, 1/19, −1/11)", "equivalent_wavevectors": 4, "frequency_cm-1": 24, "speed_km_per_s": 3.6, "lifetime_ps": 27, "percent_of_heat": 1.7}, {"branch": 3, "at": "q = (0, 1/19, 0)", "equivalent_wavevectors": 2, "frequency_cm-1": 16, "speed_km_per_s": 3.6, "lifetime_ps": 42, "percent_of_heat": 1.4}, {"branch": 2, "at": "q = (2/11, 0, −1/11)", "equivalent_wavevectors": 2, "frequency_cm-1": 10, "speed_km_per_s": 2.0, "lifetime_ps": 130, "percent_of_heat": 1.4}, {"branch": 3, "at": "q = (2/11, 0, −1/11)", "equivalent_wavevectors": 2, "frequency_cm-1": 18, "speed_km_per_s": 3.7, "lifetime_ps": 33, "percent_of_heat": 1.3}, {"branch": 3, "at": "q = (1/5, 0, 0)", "equivalent_wavevectors": 2, "frequency_cm-1": 10, "speed_km_per_s": 1.9, "lifetime_ps": 120, "percent_of_heat": 1.3}, {"branch": 3, "at": "q = (1/5, 1/19, 0)", "equivalent_wavevectors": 4, "frequency_cm-1": 18, "speed_km_per_s": 3.2, "lifetime_ps": 25, "percent_of_heat": 1.2}, {"branch": 3, "at": "q = (1/55, 1/19, 1/11)", "equivalent_wavevectors": 4, "frequency_cm-1": 24, "speed_km_per_s": 3.6, "lifetime_ps": 18, "percent_of_heat": 1.2}], "heat_capacity_weighted_anharmonic_linewidth_percent_of_frequency": 5.3, "cubic_forces_at_classical_thermal_displacements_percent_of_harmonic": 29, "four_phonon_percent_of_heat_carrying_phonons_scattering": 10, "tunnelling_percent_of_conductivity": 8}, "ground_state": {"method": "r²SCAN+rVV10", "program": "dft", "energy_above_hull_meV_per_atom": 40, "magnetic_order": "none"}, "notes_on_the_results": {"notes": ["The direction of the lowest principal value lies along the normal to b and c.", "In r²SCAN+rVV10 the crystal has no gap, or one of under 0.1 eV. Heat that electrons carry, which is most of a good metal's, is left out, and so is their scattering of phonons. In our test, InAs, InSb and black phosphorus, whose calculated gaps are under 0.1 eV, came within 13% of their measured conductivities. Cu, TiC and θ-TaN came within 15% of the lattice's part in published calculations that have that scattering, but W was 4 times as high. Al was about 2 to 3.5 times as high as published even without it. TiN, HfN, TaC and NbC, which were checked for their high values, were 4 to 9 times as high as published lattice parts.", "The conductivity would be 11% higher without four-phonon scattering, and 3% lower in the relaxation-time approximation.", "Our own correction for the longest sound waves, which phono3py's mesh samples poorly, gives 7% of the conductivity.", "The grains' walls are taken to scatter every phonon. The conductivity in grains includes 0.13 W/(m K) of tunnelling, which was calculated again with the walls' scattering added to the modes' widths. The values by axis within one grain include tunnelling.", "Tunnelling isn't calculated again for the mean values without four-phonon scattering and with one isotope of each element, but is held at 0.13 W/(m K).", "By the fitted force constants, the lowest optical mode at Γ is 51 cm⁻¹, with 50% of its kinetic energy on Sn, 35% on Te and 15% on Se; and the lowest mode of the waves that double the cell, at the zone-boundary point q = (1, 0, 0), is 21 cm⁻¹, moving the atoms mostly along c, with 40% of its kinetic energy on Sn, 35% on Te and 25% on Se. Under 40 cm⁻¹ the fit can be off by tens of cm⁻¹, and can hide a weak instability. A mode can be low because its atoms are heavy, so these shares needn't show which atom is held most loosely.", "At 600 K its phonons are strongly damped. Heat then also shifts their frequencies, which is left out, and can change the value by a third or more.", "A separate calculation of its harmonic spectrum, by frozen waves, found no imaginary mode at its own wavevectors.", "The remaining notes are on the crystal's structure and ground state.", "In r²SCAN+rVV10, a gap as narrow as this crystal's is often half the real one, or less.", "Spin–orbit coupling takes the ground state's density of states at the Fermi level from 0.00 to 0.06 per eV per atom."]}, "run_times": {"this_property": ["Drawing of randomly displaced supercells: 1 s on 4 vCPUs (AMD EPYC).", "r²SCAN+rVV10 single point, 248 runs: from 6 s (18 atoms, 36 k-points) to 58 s (18 atoms, 100 k-points) on 16 vCPUs, summing to 1.7 h.", "phono3py and FourPhonon, phonon Boltzmann transport with three-phonon scattering and randomly sampled four-phonon processes, after a fit of force constants to given forces (6 atoms, 2,090 three-phonon q-points): 4.4 min on 16 vCPUs (Intel Xeon).", "Together these used 28 vCPU-hours."]}}